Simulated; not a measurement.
{"formula": "K3InF7", "space_group": "Cm", "property": "band gap", "method": {"name": "HSE06, without phonons or spin–orbit coupling", "program": "dft", "known_error": "We have no test on such magnets, and in our tests on 44 magnetic insulators of 3d metals HSE06 missed the measured gap by 0.7 eV on average."}, "notes": ["The least direct gap is taken within one spin.", "HSE06 with spin–orbit coupling isn't set up here for magnets.", "Spin–orbit coupling, which is left out, may change this gap.", "Coordinates of k are in the reciprocal axes of the conventional cell.", "The remaining notes are on the crystal's structure and ground state.", "r²SCAN can choose the wrong magnetic order, or give one to a crystal that really has none."], "caution": "The crystal's structure or ground state is in some doubt; see the notes after the results.", "structure": {"cell": {"a": 8.8, "b": 9.347, "c": 6.006, "beta": 130.46}, "sites": [["K", "2a", 0, 0, 0], ["K", "4b", 0.0456, 0.2649, 0.5396], ["In", "2a", 0.4771, 0, 0.9809], ["F", "2a", 0.1917, 0, 0.5642], ["F", "2a", 0.3613, 0, 0.1882], ["F", "2a", 0.6488, 0, 0.8612], ["F", "4b", 0.2561, 0.3971, 0.4189], ["F", "4b", 0.4447, 0.2226, 0.9347]], "relaxed_in": "r²SCAN", "starting_structure": "a calculated one from the Alexandria database"}, "values": {"band_gap_eV": 3.41, "gap_type": "indirect", "valence_top_at": "zone-boundary point k = (0.5, 0.5, 0)", "conduction_bottom_at": "zone-boundary point k = (0, 1, 0)", "least_direct_gap_eV": 3.44, "least_direct_gap_at": "zone-boundary point k = (0, 1, 0)", "band_gap_with_spin_orbit_eV": null, "sizes_of_the_largest_moments_within_atomic_spheres_μB": {"F": 0.48}}, "ground_state": {"method": "r²SCAN", "program": "dft", "energy_above_hull_meV_per_atom": 38, "band_gap_eV": 1.62, "magnetic_order": "ferromagnetic", "kind_of_order_is_decided_in_this_method": false}, "notes_on_the_results": {"notes": ["Both edges belong to the minority spin.", "The remaining notes are on the crystal's structure and ground state.", "The crystal's relaxation moved far from the starting structure.", "The magnetic order is undecided, since the lowest states are too close to rank with confidence.", "The gap depends on the order: in r²SCAN and on the same k-points, another state, with opposed spins and no net moment, has a gap that is 0.07 eV wider."]}, "run_times": {"this_property": ["HSE06 single point with band energies (11 atoms, 45 k-points, bands at 5 k-points, spin-polarised): 48 s on 16 vCPUs (Intel Xeon)."]}}